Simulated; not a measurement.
{"formula": "Sc6S5", "space_group": "C2/m", "property": "surface energy and work function", "of": {"face": "(0 0 1)", "terminations": ["3 Sc, with 3 S at 1.47 Å beneath it as cut", "2 S, with 3 Sc at 1.51 Å beneath it as cut"]}, "method": {"name": "r²SCAN on a slab", "program": "dft", "known_error": "In our r²SCAN tests, work functions were 0.2 eV too low on average and up to 0.7 (37 faces of 16 crystals), and five elements' mean surface energies within 21% of measurement; compounds' are untested."}, "notes": ["The surface stress is rough: in our test on one face of a metal, it went from 0.8 to 1.9 N/m with the mesh and the thickness.", "The slab's two sides differ, so its energy and stress are their means, and any pair of numbers is in the order of the terminations.", "The slab is bare and stoichiometric. A learned potential (PET-OMat) chose its cut and starting positions, from which r²SCAN relaxed it, with its middle held. A reconstruction may have been missed, and no other thickness was tried."], "structure": {"cell": {"a": 6.312, "b": 10.92, "c": 6.319, "beta": 109.5}, "sites": [["Sc", "4i", 0.2441, 0, 0.7555], ["Sc", "8j", 0.2467, 0.1697, 0.2488], ["S", "2a", 0, 0, 0], ["S", "4g", 0, 0.3334, 0], ["S", "4h", 0, 0.1663, 0.5]], "relaxed_in": "r²SCAN", "starting_structure": "a calculated one from the Alexandria database", "slab": {"atoms": 22, "thickness_A": 11.9, "surface_cell": {"a": 6.31, "b": 6.31, "gamma": 119.9}}}, "values": {"mean_surface_energy_J_per_m2": 1.38, "work_function_eV": [4.02, 4.98], "mean_tensile_surface_stress_averaged_over_directions_N_per_m": 0.7, "outer_atoms_move_out_from_slab_middle_A": [{"Sc": -0.06}, {"S": -0.01}]}, "ground_state": {"method": "r²SCAN", "program": "dft", "energy_above_hull_meV_per_atom": 4, "magnetic_order": "none"}, "notes_on_the_results": {"notes": ["The cut breaks 17.4 Sc–S (2.57 Å) and 14.5 Sc–Sc (3.62 to 3.68 Å) bonds per nm², for the two new faces together.", "Another cut of this face gives 1.3 J/m²."]}, "run_times": {"this_property": ["The learned potential PET-OMat, first guess at the structure, which DFT may not use (11 atoms): 8 s on 4 vCPUs (AMD EPYC).", "The learned potential PET-OMat, screening and relaxations of candidate slabs, 3 runs (at most 112 atoms): from 25 s (1 face) to 2.3 min (17 faces) on 16 vCPUs (Intel Xeon), summing to 3.4 min.", "r²SCAN relaxation in a fixed cell, 4 runs (cell with vacuum): from 23 s (22 atoms, 36 k-points, 4 steps) to 71 s (44 atoms, 20 k-points, 4 steps) on 16 vCPUs (AMD EPYC), summing to 2.7 min.", "r²SCAN single point, 6 runs: from 17 s (11 atoms, 891 k-points) to 62 s (44 atoms, 42 k-points, cell with vacuum) on 16 vCPUs (AMD EPYC), summing to 3.7 min.", "r²SCAN single point (11 atoms, 1,040 k-points): 84 s on 4 vCPUs (Intel Xeon 6975P-C).", "Together these used 2.7 vCPU-hours.", "These runs were for 4 cuts of its faces together."]}}